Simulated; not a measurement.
{"formula": "CsK2BSe3", "space_group": "Pmmn", "property": "refractive index and optical absorption", "method": {"name": "r²SCAN+rVV10 by independent particles, moved to HSE06's gap, without excitons, local fields, phonons or spin–orbit coupling", "program": "dft", "known_error": "In our tests on 54 crystals with direct gaps over 1.2 eV, it missed the refractive index measured below the gap by 3% on average, while Abbe numbers were about a quarter too high, and absorption near the edge was often only half the measured."}, "notes": ["Local fields, which are strong in a molecule or a molecular ion, would lower the index most along its bonds, and can halve the birefringence.", "The onsets share the error of HSE06's gap. In our tests on 150 semiconductors to which it gave 1 to 4 eV, HSE06 missed the measured gap by 0.3 eV on average, and was up to about 1 eV too narrow in ionic ones.", "The remaining notes are on the crystal's structure and ground state.", "The gap in r²SCAN+rVV10 is typically 20 to 30% too narrow, by our tests."], "values": {"refractive_index_at_long_wavelengths": 1.89, "electronic_permittivity": 3.59, "refractive_index_at_589_nm": 1.97, "refractive_index_at_589_nm_by_polarisation": {"along a": 2.04, "along b": 1.79, "along c": 2.08}, "birefringence_at_long_wavelengths": 0.226, "birefringence_at_589_nm": 0.281, "abbe_number": 15, "onset_of_direct_absorption_at_1_per_μm_eV": 3.63, "onset_above_band_gap_eV": 0.62, "onset_of_direct_absorption_at_10_per_μm_eV": 4.15, "direct_absorption_at_589_nm_per_μm": 0, "efficiency_of_an_ideal_solar_cell_0.5_μm_thick_by_direct_absorption_percent": 0.7}, "structure": {"origin_choice": 2, "cell": {"a": 7.699, "b": 8.194, "c": 7.698}, "sites": [["Cs", "2a", 0.25, 0.25, 0.0644], ["K", "4e", 0.25, 0.5301, 0.6114], ["B", "2b", 0.25, 0.75, 0.2035], ["Se", "2b", 0.25, 0.75, 0.9506], ["Se", "4f", 0.5292, 0.25, 0.6674]], "relaxed_in": "r²SCAN+rVV10", "starting_structure": "a calculated one, made by putting other elements into a structure from the Materials Project or the Crystallography Open Database and relaxing it with the learned potential PET-OMat"}, "ground_state": {"method": "r²SCAN+rVV10", "program": "dft", "energy_above_hull_meV_per_atom": 53, "magnetic_order": "none"}, "notes_on_the_results": {"notes": ["Every transition is moved up by 0.55 eV, which makes the least direct gap 3.34 eV, as in HSE06. The band gap in HSE06 is 3.00 eV, and without phonons nothing is absorbed between the two.", "The transition across r²SCAN+rVV10's least direct gap, at Γ, is forbidden or nearly so: its Kane energy 2|p|²/m is under 0.01 eV. The first transition at that point whose mean Kane energy is 1 eV or more lies 0.23 eV higher.", "Some polarisation reaches 1 per μm at 3.57 eV, and at 4.17 eV all of them do, a spread of 0.60 eV. By axis, it is first reached at 3.57 eV along a, 4.17 eV along b and 3.75 eV along c.", "Up to 10 eV, the mean ε₂, smoothed by 0.1 eV, has peaks of 5.4 at 4.6 eV, 3.8 at 6.3 eV, 4.3 at 8.3 eV and 3.7 at 9.4 eV.", "Sunlight (AM1.5G) offers 1.8 mA/cm² above the band gap of 3.00 eV, of which a film 500 nm thick on a mirror, with no reflection at its front, absorbs 0.3 by direct transitions. With only the radiative loss of a perfect absorber with that gap, a film's efficiency would be 0.7%. With so indirect a gap a real film also absorbs with a phonon's help, as silicon does, and could be far more efficient."]}, "run_times": {"this_property": ["HSE06 single point with band energies (14 atoms, 3×3×3 k-mesh, bands at 8 k-points): 28 s on 16 vCPUs (Intel Xeon).", "r²SCAN+rVV10 single point with independent-particle optics (14 atoms, 36 k-points, 18-point k-mesh for the optics, 161 bands, k·p interpolation between the k-points): 2.2 min on 4 vCPUs (Intel Xeon).", "r²SCAN+rVV10 single point with independent-particle optics (14 atoms, 36 k-points, 1 k-point for the optics, 34 empty bands): 61 s on 4 vCPUs (Intel Xeon).", "Together these used 20 vCPU-minutes."]}}